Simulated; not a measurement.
{"formula": "BaSrAs2", "space_group": "P-62m", "property": "surface energy and band edges", "of": {"face": "(1 0 -1 1)", "terminations": ["Sr, with BaAs at 0.67 Å beneath it as cut", "BaAs, with SrAs at 0.81 Å beneath it as cut"]}, "method": {"name": "r²SCAN+rVV10 on a slab, with HSE06 for the band edges that are marked so", "program": "dft", "known_error": "We haven't tested such a face's values against measurement."}, "notes": ["The surface stress is rough: in our test on one face of a metal, it went from 0.8 to 1.9 N/m with the mesh and the thickness.", "The slab's two sides differ, so its energy and stress are their means, and any pair of numbers is in the order of the terminations.", "The slab is bare and stoichiometric. A learned potential (PET-OMat) chose its cut and starting positions, from which r²SCAN+rVV10 relaxed it, with its middle held. A reconstruction may have been missed."], "caution": "Some of these results are doubtful; see the notes after them.", "values": {"mean_surface_energy_J_per_m2": 0.8, "ionisation_energy_eV": null, "electron_affinity_eV": null, "mean_tensile_surface_stress_averaged_over_directions_N_per_m": 0.3, "outer_atoms_move_out_from_slab_middle_A": [{"Sr": -0.21}, {"Ba": -0.11, "As": -0.2}]}, "structure": {"cell": {"a": 8.446, "c": 6.439}, "sites": [["Ba", "3f", 0.3595, 0, 0], ["Sr", "3g", 0.6901, 0, 0.5], ["As", "2e", 0, 0, 0.1976], ["As", "4h", "1/3", "2/3", 0.3052]], "relaxed_in": "r²SCAN+rVV10", "starting_structure": "a calculated one from the Open Quantum Materials Database", "slab": {"atoms": 60, "thickness_A": 24.2, "surface_cell": {"a": 8.45, "b": 10.62, "gamma": 66.6}}}, "ground_state": {"method": "r²SCAN+rVV10", "program": "dft", "energy_above_hull_meV_per_atom": 3, "magnetic_order": "none"}, "notes_on_the_results": {"notes": ["Once relaxed, the slab seems to have an electric field inside, which tilts its levels from one face to the other. So its levels are unreliable, and aren't given as values.", "The slab has no gap, because its faces have states of their own or charge passes between them. Moments or a larger reconstruction could open a gap and lower the energy.", "The cut breaks 7.3 Ba–As (3.35 Å) and 6.1 Sr–As (3.18 to 3.26 Å) bonds per nm², for the two new faces together.", "Another cut of this face gives 0.77 J/m², as the mean of its two sides.", "The remaining notes are on the crystal's structure and ground state.", "At its size, the gap in r²SCAN+rVV10 is typically 20 to 40% too narrow, by our tests, and can be under half the real one."]}, "run_times": {"this_property": ["The learned potential PET-OMat, first guess at the structure, which DFT may not use (12 atoms): 9 s on 4 vCPUs (AMD EPYC).", "The learned potential PET-OMat, screening and relaxations of candidate slabs, 3 runs (at most 128 atoms): from 48 s (1 face) to 5.3 min (12 faces) on 16 vCPUs (AMD EPYC), summing to 7.1 min.", "r²SCAN+rVV10 single point, 25 runs: from 18 s (36 atoms, 6 k-points, cell with vacuum) to 14 min (120 atoms, 24 k-points, cell with vacuum) on 16 vCPUs (AMD EPYC), summing to 69 min.", "r²SCAN+rVV10 single point, 5 runs: from 27 s (24 atoms, 6 k-points, cell with vacuum) to 60 s (24 atoms, 48 k-points) on 4 vCPUs (AMD EPYC), summing to 3.3 min.", "r²SCAN+rVV10 relaxation in a fixed cell, 12 runs (cell with vacuum): from 32 s (24 atoms, 12 k-points, 6 steps) to 7.7 min (72 atoms, 6 k-points, 11 steps) on 16 vCPUs (AMD EPYC), summing to 34 min.", "r²SCAN+rVV10 single point with band energies, 3 runs (cell with vacuum): from 61 s (36 atoms, 20 k-points, bands at 16 k-points) to 12 min (120 atoms, 6 k-points, bands at 14 k-points) on 16 vCPUs (AMD EPYC), summing to 15 min.", "r²SCAN+rVV10 single point with band energies (12 atoms, 80 k-points, bands at 1 k-point): 19 s on 4 vCPUs (AMD EPYC).", "HSE06 single point with band energies (12 atoms, 80 k-points, bands at 2 k-points): 58 s on 16 vCPUs (AMD EPYC).", "HSE06 single point, 5 runs (cell with vacuum): from 63 s (24 atoms, 6 k-points) to 10 min (72 atoms, 4 k-points) on 16 vCPUs (AMD EPYC), summing to 27 min.", "Together these used 41 vCPU-hours.", "These runs were for 5 cuts of its faces together."]}}